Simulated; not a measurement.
{"material": "Pd(111) on WO₃(010) (monoclinic tungsten trioxide structure)", "family": "metal films on oxides and halides", "design": {"metal": "Pd(111)", "substrate": "WO3(010)"}, "interface": "Pd(111) on WO₃(010) (monoclinic tungsten trioxide structure)", "metal_structure": "fcc", "model": "A clean film on a clean face, at 0 K. It is strained to a common cell with at least six of its atoms to a layer, and never to a smaller one or a multiple of that, even where the two lattices match, so it usually meets the face at many different sites. The work of adhesion is the work to part them, or twice the metal's surface energy if that is less. The contact angle follows from it by the Young–Dupré equation.", "method": "r²SCAN+rVV10 with PAW at 450 eV, in the DFT code. The learned potential PET-MAD searched for the face's reconstruction and the film's placing, and DFT relaxed the lowest that it found, with the ceramic's lower half held and the film's outer layers rigid. There is no dipole correction. Each material's crystal and surface energy, and an insulator's band edges, were calculated once beforehand, and aren't among this design's timed runs.", "check_against_measurements": {"summary": "The work of adhesion was compared with published wetting, mostly read at second hand (Harding 1970, Ogino 1973, Li 1992, Gladkikh 2015, and others). Nearly all is of liquid drops, whose works were divided by 0.78, the median ratio of the liquids' measured tensions to the calculated surface energies. On 46 pairs, changes were 0.73 J/m² off, against 0.84 for predicting none, but changes of substrate alone were no better than predicting none, and Fe, Co and Ni on silica came out about 1 J/m² too low. So the least change is supported only for a change of metal. A single contact angle, fitted to all pairs, does better, at 0.60. Pairs that reacted in the laboratory were left out, though some are allowed here, such as Ti on MgO. The angle was not scored, and the height and the barrier are unchecked. Three pairs that were found later, on Y₂O₃ and BaTiO₃, were missed by 0.4 to 0.6 J/m², and leave those figures nearly as they are. Only 16 of the listed crystals were compared, so the rest are unchecked, as are films of Sb, Bi and compounds.", "properties": {"work of adhesion": {"bar": "missed, with an error in a change of 0.73 J/m² where at most 0.45 was allowed, and 73% of signs right where 80% were needed", "least_change_taken_as_resolved": "0.8 J/m²"}}, "failed": {"a work of adhesion's change between two substrates": "an error in a change of 0.68 J/m², against a bar of 0.45 and 0.60 for predicting no change"}}, "warnings": ["A barrier below about 1 eV may be no barrier at all, since r²SCAN's Fermi level stops near its own conduction edge, which lies up to 0.8 eV below HSE06's.", "There is no Hubbard U, and no spin unless the metal is a magnet, so electrons that pass to the oxide's cations are poorly described."], "work_of_adhesion_J_per_m2": 0.62, "work_to_part_J_per_m2": 0.62, "work_to_part_before_sides_relax_J_per_m2": 0.8, "work_to_part_by_PET_MAD_J_per_m2": 0.41, "contact_angle_degrees": 132, "metal_surface_energy_J_per_m2": 1.89, "ceramic_surface_energy_mean_of_both_faces_J_per_m2": 0.78, "first_layer_above_highest_ceramic_atom_angstrom": 1.74, "first_layer_to_nearest_ceramic_atom": {"Pd–O": {"least_angstrom": 2.01, "mean_angstrom": 2.83}, "Pd–W": {"least_angstrom": 3.61, "mean_angstrom": 4.03}}, "in_the_top_angstrom_of_a_cell_of_the_bare_face": "2 O", "area_angstrom2": 110.9, "film_principal_strains": [0.0021, -0.0077], "angle_as_laid_between_film_shortest_in_plane_bond_and_face_shortest_repeat_degrees": 19.1, "k_mesh": [4, 2, 1], "electron_barrier_with_HSE06_edges_eV": 0.13, "ceramic_HSE06_gap_on_its_mesh_eV": 3.1, "barrier_range_over_the_middle_atoms_eV": 0.42, "barrier_definition": "The bulk's HSE06 conduction edge, lined up on the electrostatic potential at the slab's middle atoms, less the slab's r²SCAN+rVV10 Fermi level. The range is the span of those atoms' line-ups. That span is between single sites of a thin, relaxed slab, and isn't the mean's error. In 173 test designs the innermost atoms alone moved the mean by at most about 0.25 eV.", "bulk_HSE06_and_r2SCAN_edges_seconds_on_16_CPUs": 1172, "crystals": ["WO₃ is indexed in P21/c, with a = 7.277 Å, b = 7.432 Å, c = 10.402 Å, β = 132.9°, as DFT relaxed it. It started from the Crystallography Open Database's entry 2106382, which PET-MAD relaxed first."], "structure_relaxed_by_PET_MAD": {"cell_angstrom": [[-4.955, 5.329, 0.0], [-10.892, -10.657, 0.0], [0.0, 0.0, 35.367]], "elements": ["O", "O", "O", "O", "O", "O", "O", "O", "O", "O", "W", "W", "O", "O", "W", "W", "W", "W", "O", "O", "W", "W", "O", "O", "O", "O", "O", "O", "O", "O", "O", "O", "O", "O", "O", "O", "O", "O", "O", "O", "O", "O", "W", "W", "O", "O", "W", "W", "W", "W", "O", "O", "W", "W", "O", "O", "O", "O", "O", "O", "O", "O", "O", "O", "O", "O", "O", "O", "O", "O", "O", "O", "O", "O", "W", "W", "O", "O", "W", "W", "W", "W", "O", "O", "W", "W", "O", "O", "O", "O", "O", "O", "O", "O", "O", "O", "O", "O", "O", "O", "O", "O", "O", "O", "O", "O", "W", "W", "O", "O", "W", "W", "W", "W", "O", "O", "W", "W", "O", "O", "O", "O", "O", "O", "O", "O", "O", "O", "Pd", "Pd", "Pd", "Pd", "Pd", "Pd", "Pd", "Pd", "Pd", "Pd", "Pd", "Pd", "Pd", "Pd", "Pd", "Pd", "Pd", "Pd", "Pd", "Pd", "Pd", "Pd", "Pd", "Pd", "Pd", "Pd", "Pd", "Pd", "Pd", "Pd", "Pd", "Pd", "Pd", "Pd", "Pd", "Pd", "Pd", "Pd", "Pd", "Pd", "Pd", "Pd", "Pd", "Pd", "Pd", "Pd", "Pd", "Pd", "Pd", "Pd", "Pd", "Pd", "Pd", "Pd", "Pd", "Pd", "Pd", "Pd", "Pd", "Pd", "Pd", "Pd", "Pd", "Pd", "Pd", "Pd", "Pd", "Pd"], "positions_angstrom": [[-7.886, 0.267, 5.506], [-13.332, -5.062, 5.506], [-4.631, 2.788, 5.5], [-10.078, -2.541, 5.5], [-6.612, -3.973, 7.449], [-12.058, -9.302, 7.449], [-1.372, -1.205, 7.168], [-6.818, -6.534, 7.168], [-6.393, -1.299, 7.172], [-11.839, -6.628, 7.172], [-2.588, -0.074, 7.977], [-8.034, -5.403, 7.977], [-6.269, 1.454, 7.33], [-11.715, -3.875, 7.33], [-5.461, -2.696, 7.947], [-10.907, -8.024, 7.947], [-4.825, 2.874, 7.171], [-10.271, -2.454, 7.171], [-3.939, -1.248, 7.955], [-9.386, -6.576, 7.955], [-7.607, 0.231, 7.167], [-13.053, -5.098, 7.167], [-3.675, 1.396, 7.634], [-9.122, -3.933, 7.634], [-3.988, -3.794, 7.674], [-9.434, -9.123, 7.674], [-14.489, -6.492, 7.599], [-9.043, -1.163, 7.599], [-5.77, -2.612, 9.642], [-11.216, -7.94, 9.642], [-2.152, -0.018, 9.65], [-7.598, -5.347, 9.65], [-7.35, 0.025, 9.49], [-12.796, -5.304, 9.49], [-5.255, 2.887, 9.48], [-10.701, -2.441, 9.48], [-4.104, -1.154, 11.272], [-9.55, -6.483, 11.272], [-3.635, 1.543, 11.218], [-9.081, -3.785, 11.218], [-3.922, -3.795, 11.185], [-9.368, -9.124, 11.185], [-2.76, -0.066, 11.748], [-8.206, -5.394, 11.748], [-9.214, -1.071, 11.279], [-14.661, -6.399, 11.279], [-5.391, -2.744, 11.793], [-10.837, -8.072, 11.793], [-4.925, 2.899, 11.188], [-10.371, -2.43, 11.188], [-11.989, -9.434, 11.836], [-6.543, -4.106, 11.836], [-7.568, 0.192, 11.204], [-13.015, -5.136, 11.204], [-6.404, 3.903, 11.801], [-11.85, -1.425, 11.801], [-6.691, -1.37, 11.801], [-12.137, -6.699, 11.801], [-6.222, 1.307, 11.624], [-11.668, -4.022, 11.624], [-4.888, -2.607, 13.429], [-10.335, -7.936, 13.429], [-2.996, 0.11, 13.436], [-8.442, -5.219, 13.436], [-8.197, 0.11, 13.567], [-13.643, -5.219, 13.567], [-4.643, 2.722, 13.574], [-10.089, -2.607, 13.574], [-6.476, -4.049, 15.329], [-11.92, -9.365, 15.329], [-1.511, -1.376, 15.188], [-6.959, -6.715, 15.195], [-6.639, -1.458, 15.147], [-12.087, -6.784, 15.18], [-2.386, 0.204, 15.731], [-7.835, -5.133, 15.73], [-6.3, 1.215, 15.184], [-11.744, -4.12, 15.184], [-5.145, -2.456, 15.711], [-10.595, -7.788, 15.745], [-5.164, 2.592, 15.199], [-10.609, -2.744, 15.199], [-4.02, -1.087, 15.692], [-9.47, -6.417, 15.697], [-7.943, -0.099, 15.239], [-13.39, -5.424, 15.241], [-3.691, 1.522, 15.822], [-9.132, -3.81, 15.813], [-3.874, -3.807, 15.78], [-9.318, -9.135, 15.787], [-14.743, -6.5, 15.734], [-9.293, -1.175, 15.734], [-5.521, -2.46, 17.455], [-10.946, -7.797, 17.488], [-2.149, 0.025, 17.475], [-7.613, -5.318, 17.479], [-7.285, -0.089, 17.338], [-12.761, -5.408, 17.363], [-5.565, 2.738, 17.376], [-10.985, -2.629, 17.37], [-3.788, -1.207, 19.212], [-9.236, -6.562, 19.261], [-3.79, 1.463, 19.197], [-9.222, -3.881, 19.244], [-8.917, 1.355, 19.108], [-14.359, -3.984, 19.207], [-2.404, 0.212, 19.612], [-7.826, -5.129, 19.605], [-9.077, -1.324, 19.08], [-14.538, -6.648, 19.112], [-5.065, -2.464, 19.522], [-10.504, -7.812, 19.588], [-5.23, 2.622, 19.057], [-10.66, -2.726, 19.055], [-12.007, -9.186, 19.575], [-6.555, -3.858, 19.549], [-7.771, -0.099, 18.991], [-13.215, -5.44, 19.024], [-6.113, 4.068, 19.815], [-11.535, -1.272, 19.778], [-6.495, -1.178, 19.799], [-11.939, -6.525, 19.814], [-6.425, 1.391, 19.613], [-11.857, -3.951, 19.612], [-4.807, -2.639, 21.24], [-10.271, -7.984, 21.329], [-2.774, 0.222, 21.339], [-8.136, -5.169, 21.344], [-3.329, -1.047, 23.135], [-6.11, -0.694, 23.102], [-7.747, -2.861, 23.127], [-9.411, -5.017, 23.103], [-11.048, -7.225, 23.137], [-1.718, 1.189, 23.124], [-7.172, 1.775, 23.076], [-8.817, -0.407, 23.051], [-10.481, -2.546, 23.034], [-12.14, -4.731, 23.047], [-13.757, -6.948, 23.055], [-4.48, 1.506, 23.082], [-4.979, -3.256, 23.162], [-6.621, -5.395, 23.098], [-13.201, -2.254, 23.135], [-14.836, -4.465, 23.059], [-5.552, 3.983, 23.072], [-1.892, -0.398, 25.393], [-4.64, -0.078, 25.38], [-6.274, -2.27, 25.391], [-7.9, -4.468, 25.394], [-9.527, -6.664, 25.394], [-11.173, -8.867, 25.367], [-5.735, 2.425, 25.358], [-7.383, 0.233, 25.366], [-9.021, -1.957, 25.37], [-10.631, -4.165, 25.328], [-12.258, -6.353, 25.334], [-3.01, 2.123, 25.376], [-3.515, -2.575, 25.373], [-10.123, 0.554, 25.334], [-11.744, -1.657, 25.371], [-13.375, -3.847, 25.374], [-15.0, -6.024, 25.344], [-0.439, 0.221, 27.62], [-3.178, 0.534, 27.62], [-4.808, -1.66, 27.62], [-6.439, -3.854, 27.62], [-8.07, -6.048, 27.62], [-9.7, -8.242, 27.62], [-4.286, 3.042, 27.62], [-5.917, 0.848, 27.62], [-7.547, -1.346, 27.62], [-9.178, -3.54, 27.62], [-10.809, -5.735, 27.62], [-12.439, -7.929, 27.62], [-7.025, 3.355, 27.62], [-8.656, 1.161, 27.62], [-10.286, -1.033, 27.62], [-11.917, -3.227, 27.62], [-13.548, -5.421, 27.62], [-3.352, -1.033, 29.867], [-6.091, -0.72, 29.867], [-7.722, -2.914, 29.867], [-9.352, -5.108, 29.867], [-10.983, -7.302, 29.867], [-1.721, 1.161, 29.867], [-7.199, 1.788, 29.867], [-8.83, -0.406, 29.867], [-10.46, -2.6, 29.867], [-12.091, -4.794, 29.867], [-13.722, -6.988, 29.867], [-4.46, 1.475, 29.867], [-4.982, -3.227, 29.867], [-6.613, -5.421, 29.867], [-13.199, -2.287, 29.867], [-14.83, -4.481, 29.867], [-5.568, 3.982, 29.867]]}, "structure_relaxed_by_DFT": {"cell_angstrom": [[-4.955, 5.329, 0.0], [-10.892, -10.657, 0.0], [0.0, 0.0, 35.367]], "elements": ["O", "O", "O", "O", "O", "O", "O", "O", "O", "O", "W", "W", "O", "O", "W", "W", "W", "W", "O", "O", "W", "W", "O", "O", "O", "O", "O", "O", "O", "O", "O", "O", "O", "O", "O", "O", "O", "O", "O", "O", "O", "O", "W", "W", "O", "O", "W", "W", "W", "W", "O", "O", "W", "W", "O", "O", "O", "O", "O", "O", "O", "O", "O", "O", "O", "O", "O", "O", "O", "O", "O", "O", "O", "O", "W", "W", "O", "O", "W", "W", "W", "W", "O", "O", "W", "W", "O", "O", "O", "O", "O", "O", "O", "O", "O", "O", "O", "O", "O", "O", "O", "O", "O", "O", "O", "O", "W", "W", "O", "O", "W", "W", "W", "W", "O", "O", "W", "W", "O", "O", "O", "O", "O", "O", "O", "O", "O", "O", "Pd", "Pd", "Pd", "Pd", "Pd", "Pd", "Pd", "Pd", "Pd", "Pd", "Pd", "Pd", "Pd", "Pd", "Pd", "Pd", "Pd", "Pd", "Pd", "Pd", "Pd", "Pd", "Pd", "Pd", "Pd", "Pd", "Pd", "Pd", "Pd", "Pd", "Pd", "Pd", "Pd", "Pd", "Pd", "Pd", "Pd", "Pd", "Pd", "Pd", "Pd", "Pd", "Pd", "Pd", "Pd", "Pd", "Pd", "Pd", "Pd", "Pd", "Pd", "Pd", "Pd", "Pd", "Pd", "Pd", "Pd", "Pd", "Pd", "Pd", "Pd", "Pd", "Pd", "Pd", "Pd", "Pd", "Pd", "Pd"], "positions_angstrom": [[-7.886, 0.267, 5.506], [-13.332, -5.062, 5.506], [-4.631, 2.788, 5.5], [-10.078, -2.541, 5.5], [-6.612, -3.973, 7.449], [-12.058, -9.302, 7.449], [-1.372, -1.205, 7.168], [-6.818, -6.534, 7.168], [-6.393, -1.299, 7.172], [-11.839, -6.628, 7.172], [-2.588, -0.074, 7.977], [-8.034, -5.403, 7.977], [-6.269, 1.454, 7.33], [-11.715, -3.875, 7.33], [-5.461, -2.696, 7.947], [-10.907, -8.024, 7.947], [-4.825, 2.874, 7.171], [-10.271, -2.454, 7.171], [-3.939, -1.248, 7.955], [-9.386, -6.576, 7.955], [-7.607, 0.231, 7.167], [-13.053, -5.098, 7.167], [-3.675, 1.396, 7.634], [-9.122, -3.933, 7.634], [-3.988, -3.794, 7.674], [-9.434, -9.123, 7.674], [-14.489, -6.492, 7.599], [-9.043, -1.163, 7.599], [-5.77, -2.612, 9.642], [-11.216, -7.94, 9.642], [-2.152, -0.018, 9.65], [-7.598, -5.347, 9.65], [-7.35, 0.025, 9.49], [-12.796, -5.304, 9.49], [-5.255, 2.887, 9.48], [-10.701, -2.441, 9.48], [-4.104, -1.154, 11.272], [-9.55, -6.483, 11.272], [-3.635, 1.543, 11.218], [-9.081, -3.785, 11.218], [-3.922, -3.795, 11.185], [-9.368, -9.124, 11.185], [-2.76, -0.066, 11.748], [-8.206, -5.394, 11.748], [-9.214, -1.071, 11.279], [-14.661, -6.399, 11.279], [-5.391, -2.744, 11.793], [-10.837, -8.072, 11.793], [-4.925, 2.899, 11.188], [-10.371, -2.43, 11.188], [-11.989, -9.434, 11.836], [-6.543, -4.106, 11.836], [-7.568, 0.192, 11.204], [-13.015, -5.136, 11.204], [-6.404, 3.903, 11.801], [-11.85, -1.425, 11.801], [-6.691, -1.37, 11.801], [-12.137, -6.699, 11.801], [-6.222, 1.307, 11.624], [-11.668, -4.022, 11.624], [-4.888, -2.607, 13.429], [-10.335, -7.936, 13.429], [-2.996, 0.11, 13.436], [-8.442, -5.219, 13.436], [-8.197, 0.11, 13.567], [-13.643, -5.219, 13.567], [-4.643, 2.722, 13.574], [-10.089, -2.607, 13.574], [-6.463, -4.049, 15.319], [-11.908, -9.368, 15.32], [-1.505, -1.38, 15.163], [-6.95, -6.717, 15.168], [-6.65, -1.452, 15.131], [-12.097, -6.779, 15.154], [-2.37, 0.19, 15.74], [-7.817, -5.148, 15.739], [-6.293, 1.214, 15.183], [-11.737, -4.122, 15.182], [-5.17, -2.442, 15.729], [-10.616, -7.773, 15.754], [-5.146, 2.588, 15.209], [-10.59, -2.748, 15.209], [-4.022, -1.08, 15.695], [-9.468, -6.408, 15.698], [-7.95, -0.078, 15.249], [-13.397, -5.406, 15.25], [-3.67, 1.526, 15.809], [-9.11, -3.804, 15.802], [-3.882, -3.794, 15.778], [-9.324, -9.122, 15.781], [-14.752, -6.491, 15.716], [-9.302, -1.164, 15.716], [-5.553, -2.449, 17.454], [-10.976, -7.785, 17.477], [-2.123, 0.015, 17.468], [-7.579, -5.326, 17.471], [-7.317, -0.107, 17.316], [-12.784, -5.432, 17.334], [-5.512, 2.783, 17.346], [-10.938, -2.576, 17.342], [-3.802, -1.205, 19.212], [-9.253, -6.556, 19.249], [-3.782, 1.455, 19.16], [-9.21, -3.884, 19.198], [-8.916, 1.366, 19.085], [-14.352, -3.975, 19.179], [-2.425, 0.191, 19.63], [-7.85, -5.151, 19.623], [-9.082, -1.305, 19.11], [-14.539, -6.633, 19.131], [-5.087, -2.484, 19.545], [-10.525, -7.833, 19.608], [-5.184, 2.66, 19.036], [-10.616, -2.69, 19.034], [-11.998, -9.197, 19.571], [-6.548, -3.872, 19.564], [-7.749, -0.069, 18.99], [-13.188, -5.413, 19.015], [-6.144, 4.051, 19.822], [-11.574, -1.296, 19.787], [-6.491, -1.182, 19.791], [-11.942, -6.53, 19.809], [-6.404, 1.392, 19.524], [-11.833, -3.957, 19.519], [-4.79, -2.652, 21.248], [-10.259, -7.991, 21.336], [-2.788, 0.263, 21.351], [-8.175, -5.15, 21.351], [-3.354, -1.034, 23.102], [-6.131, -0.679, 23.1], [-7.756, -2.846, 23.121], [-9.423, -5.012, 23.093], [-11.069, -7.212, 23.127], [-1.732, 1.204, 23.106], [-7.198, 1.795, 23.074], [-8.843, -0.392, 23.055], [-10.498, -2.537, 23.054], [-12.148, -4.72, 23.05], [-13.776, -6.937, 23.062], [-4.51, 1.518, 23.081], [-5.0, -3.241, 23.154], [-6.626, -5.381, 23.082], [-13.214, -2.244, 23.114], [-14.855, -4.454, 23.056], [-5.575, 4.001, 23.078], [-1.905, -0.385, 25.363], [-4.648, -0.069, 25.355], [-6.279, -2.264, 25.37], [-7.908, -4.464, 25.365], [-9.537, -6.657, 25.365], [-11.183, -8.855, 25.342], [-5.75, 2.435, 25.346], [-7.393, 0.24, 25.347], [-9.026, -1.952, 25.351], [-10.644, -4.157, 25.317], [-12.272, -6.338, 25.321], [-3.022, 2.134, 25.349], [-3.524, -2.565, 25.352], [-10.13, 0.558, 25.328], [-11.754, -1.645, 25.352], [-13.387, -3.838, 25.351], [-15.014, -6.016, 25.334], [-0.444, 0.223, 27.588], [-3.183, 0.536, 27.588], [-4.814, -1.658, 27.588], [-6.445, -3.852, 27.588], [-8.075, -6.046, 27.588], [-9.706, -8.24, 27.588], [-4.292, 3.044, 27.588], [-5.922, 0.85, 27.588], [-7.553, -1.345, 27.588], [-9.184, -3.539, 27.588], [-10.814, -5.733, 27.588], [-12.445, -7.927, 27.588], [-7.03, 3.357, 27.588], [-8.661, 1.163, 27.588], [-10.292, -1.031, 27.588], [-11.922, -3.225, 27.588], [-13.553, -5.42, 27.588], [-3.357, -1.031, 29.835], [-6.096, -0.718, 29.835], [-7.727, -2.912, 29.835], [-9.358, -5.106, 29.835], [-10.988, -7.3, 29.835], [-1.727, 1.163, 29.835], [-7.204, 1.79, 29.835], [-8.835, -0.404, 29.835], [-10.466, -2.598, 29.835], [-12.097, -4.793, 29.835], [-13.727, -6.987, 29.835], [-4.466, 1.476, 29.835], [-4.988, -3.225, 29.835], [-6.619, -5.42, 29.835], [-13.205, -2.285, 29.835], [-14.836, -4.479, 29.835], [-5.574, 3.984, 29.835]]}, "run_times": ["search of a film's placings with PET-MAD (196 atoms): 299 s on 16 vCPUs (AMD EPYC).", "r²SCAN+rVV10 relaxation of a slab, 5 runs (68 to 196 atoms): 58 to 776 s each on 16 vCPUs (AMD EPYC, Intel Xeon).", "r²SCAN+rVV10 levels of a slab (196 atoms): 230 s on 16 vCPUs (AMD EPYC)."]}